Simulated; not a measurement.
{"step": "P2* → 2 P*", "face": "IrAl(110)", "about": "Part of a survey of atoms and small clusters of C, B, Si and P, some with N or O, which a precursor or co-reactant might leave in the thermal atomic layer deposition of IrAl on itself. The slab was cut from the crystal at rev-vdW-DF2's lattice (a = 3.006 Å), and is 6.5 Å thick, with its lowest 50% of atoms held and Al and Ir outermost. In rev-vdW-DF2 it had the lowest surface energy, by only 1 to 3%, of 8 endings of 5 low-index faces that aren't polar, each in its smallest cell, at chemical potentials midway between those of the film's equilibria with its two neighbouring solids. In rev-vdW-DF2's tests of this slab with Cl, CO and an adatom, a finer k-mesh than the energies' moved an energy of adsorption by up to 0.04 eV (2.2%), a wider cell (where the site was the same) by 0.02 eV (1.0%), and more held layers by 0.08 eV (4.1%), where the percentages are of those energies' mean size.", "method": "Plane-wave PAW DFT in our DFT code. rev-vdW-DF2 made the structures and vibrations, from starts that learned potentials proposed, and r²SCAN+rVV10, optB88-vdW and RPBE are single points on those structures. optB88-vdW is close kin to rev-vdW-DF2, so their agreement shows little, and RPBE has no dispersion, so it binds large fragments too weakly. A star marks what is adsorbed. Each fragment is alone in its cell on a clean face, where a film that grows is crowded and rough. Energies are electronic, with no zero-point energy unless they say so. The slab is Al32Ir32, with its lowest 32 atoms held, in a cell of 1.02 nm² by 22.5 Å, with a dipole correction. Its k-mesh is 2×2 shifted for structures and 3×3 for energies, which are extrapolated from a Gaussian smearing of 0.2 eV. Each energy had a search for lower electronic states. rev-vdW-DF2's also tested for a magnet, and the other methods have spin only where it found one. Wavenumbers are with the slab held still, so by the reduced mass the stretch of a bond to one of its atoms is too low, by up to about half where that atom is much the lighter. Reactants and products are each at their lowest found, and apart, from runs that aren't among those timed here. Atoms count as bonded within 1.22 times the sum of their covalent radii plus 0.1 Å, and hollows of different stacking aren't told apart.", "search": "The learned potential PET-MAD began 18 scans and 40 guesses with the bonds half made, and refined the lowest, which it also tried at 24 other places. Another learned potential climbed from 32 copies of the lowest tops. DFT tried 1 of the lowest paths, and a lower one may exist. Moves between sites and conformers are taken to be faster than the step. One calculator jumped between all these structures, which is the likely cause of any warning on its trajectory's energy.", "known_errors": ["Against 15 barriers of small molecules on Ru, Rh, Ir and NiAl, derived from measurements (three are those of functionals that match molecular beams, one of them RPBE), the mean absolute error was 0.41 eV (46% of the mean size) in rev-vdW-DF2, 0.50 (55%) in r²SCAN+rVV10, 0.35 (39%) in optB88-vdW and 0.16 (18%) in RPBE. On average rev-vdW-DF2 put the 7 from the gas 0.56 eV (77%) too low, the 5 splittings on the surface 0.29 eV (31%) too low and the 3 recombinations 0.28 eV (22%) too high. In rev-vdW-DF2, 29 differences between them of over 0.2 eV (0.87 on average) were 58% off, and 86% had the right sign. So rev-vdW-DF2 missed our pass mark (0.2 eV and 25%, with differences under 50% off and 85% right in sign). RPBE met it. Trends between faces are barely tested. No measured case had a halogen, a precursor or a large ligand, or was on Mo or a silicide.", "No measured case had B, Si, P, a bare cluster or a C–C scission, and the error in an energy of formation grows with each atom.", "A random 162 steps were searched again on PET-MAD alone, about three times as hard and from another seed. In rev-vdW-DF2 its top was over 0.1 eV lower (about 14% of a typical barrier) in 24, and that much higher in 11. Only 10 of the lower ones were converged saddles that lead to the products, and those were at most 0.5 eV lower.", "As a test of the program alone, VASP made r²SCAN+rVV10 single points on the same structures for 1099 steps of smaller fragments without spin. Its barriers differed from our DFT code's by a mean 0.004 eV (0.6% of their mean size), and by at most 0.03."], "outcome": "On the lowest proposed path DFT found no saddle, and its products relaxed straight back to the reactants. The path may rise further, so the barrier is a lower bound for it. The top is no stationary point: DFT relaxed it with its reacting coordinates held where PET-MAD's path was highest, and with springs on any other bond within the adsorbate that was about to part.", "top_above_the_reactants_eV": {"rev-vdW-DF2": 0.05, "r²SCAN+rVV10": 0.04, "optB88-vdW": 0.06, "RPBE": 0.05, "range": "0.02 eV, of values near zero (0.02 eV without RPBE)"}, "reaction_energy_eV": {"rev-vdW-DF2": -0.06, "r²SCAN+rVV10": -0.14, "optB88-vdW": -0.04, "RPBE": -0.1, "range": "0.10 eV, of values near zero (0.10 eV without RPBE)", "signs": "agree"}, "rates": {"about": "By transition-state theory, at kT/h over the highest in free energy of the top and the two sides, with no tunnelling, diffusion or count of equivalent paths. Where two fragments meet, a constant is per site, and is to be multiplied by both coverages. The adsorbate's atoms vibrate harmonically on a rigid slab, with imaginary modes and those under 50 cm⁻¹ raised to that, which understates the entropy of what is loosely bound.", "°C": [200, 300, 400], "forward": {"rev-vdW-DF2_zero_point_change_to_the_top_eV": -0.01, "rev-vdW-DF2_prefactor_over_the_top_at_300_°C_per_s": "4.4e+12", "log10_rate_constant_per_s": {"rev-vdW-DF2": [12.2, 12.3, 12.4], "r²SCAN+rVV10": [12.3, 12.4, 12.4], "optB88-vdW": [12.1, 12.2, 12.3], "RPBE": [12.2, 12.3, 12.3], "range": [0.2, 0.2, 0.1], "range_without_RPBE": [0.2, 0.2, 0.1]}}, "backward": {"rev-vdW-DF2_zero_point_change_to_the_top_eV": -0.01, "rev-vdW-DF2_prefactor_over_the_top_at_300_°C_per_s": "1.5e+12", "log10_rate_constant_per_s": {"rev-vdW-DF2": [11.1, 11.3, 11.4], "r²SCAN+rVV10": [10.4, 10.7, 10.9], "optB88-vdW": [11.2, 11.4, 11.5], "RPBE": [10.6, 10.9, 11.1], "range": [0.8, 0.7, 0.6], "range_without_RPBE": [0.8, 0.7, 0.6]}}}, "in_rev-vdW-DF2": {"apart": {"P2*": "P to 1 Al and 2 Ir (×2)", "P*": "P to 2 Al and 2 Ir"}, "along_the_path": {"before": {"eV_against_the_top_on_the_structures_mesh": -0.09, "parting_P1–P2_Å": 2.73, "bonded": "P to 1 Al and 2 Ir (×2)"}, "top": {"eV_against_the_top_on_the_structures_mesh": 0.0, "parting_P1–P2_Å": 3.28, "bonded": "P to 1 Al and 2 Ir (×2)"}}, "at_the_top": {"bonds_to_the_slab_Å": {"P1–Ir(s)": [2.36, 2.36], "P1–Al(s)": [2.45], "P2–Ir(s)": [2.36, 2.36], "P2–Al(s)": [2.46]}, "bader_charge_e": -0.5, "bader_charges_e": {"P1": -0.25, "P2": -0.25}, "work_function_eV": {"clean": 5.22, "with_it": 5.23}, "d_band_centre_of_the_bonded_atoms_when_clean_eV": -1.69, "largest_move_of_a_slab_atom_Å": 0.21, "wavenumbers_cm-1": "123 151 212 228 331 342", "structure_Å": "P1 0.00 0.00 1.62; P2 -2.68 1.89 1.62; Al(s) -1.34 0.95 -0.21; Ir(s) -0.41 -1.52 -0.15; Ir(s) 1.30 0.90 -0.15; Ir(s) -2.26 3.41 -0.14; Ir(s) -3.97 1.00 -0.14"}}, "doubts": ["Some of these results are doubtful; see the notes after them."], "notes_on_the_results": {"doubts": ["P2* has P and P 2.72 Å apart, well beyond a single bond, so they're neighbours with at most a weak bond, and parting them may be no more than a hop."]}, "run_times": ["a search for a fragment's poses with the learned potential PET-MAD (66 atoms): 137 s on 16 vCPUs (Intel Xeon).", "a search for a step's saddles with the learned potential PET-MAD (66 atoms): 296 s on 16 vCPUs (Intel Xeon).", "rev-vdW-DF2 search for a saddle and its ends in our DFT code, with the learned potential PET-MAD choosing the steps, 2 runs (66 atoms): 96 to 348 s each on 16 vCPUs (Intel Xeon).", "rev-vdW-DF2 relaxation of a slab in our DFT code (64 atoms): 18 s on 16 vCPUs (AMD EPYC).", "rev-vdW-DF2 single point on a slab in our DFT code, with a search for lower electronic states, 3 runs (64 to 66 atoms): 18 to 190 s each on 16 vCPUs (AMD EPYC).", "r²SCAN+rVV10 single point on a slab in our DFT code, with a search for lower electronic states, 2 runs (64 to 66 atoms): 67 to 78 s each on 16 vCPUs (AMD EPYC).", "optB88-vdW single point on a slab in our DFT code, with a search for lower electronic states, 2 runs (64 to 66 atoms): 24 to 46 s each on 16 vCPUs (AMD EPYC, Intel Xeon).", "RPBE single point on a slab in our DFT code, with a search for lower electronic states, 2 runs (64 to 66 atoms): 18 to 68 s each on 16 vCPUs (AMD EPYC, Intel Xeon).", "searches for saddles and their ends with a learned potential, and not DFT (66 atoms): 14 s on one shared H100.", "rev-vdW-DF2 force constants of an adsorbate by finite differences in our DFT code (66 atoms): 118 s on 16 vCPUs (AMD EPYC)."]}